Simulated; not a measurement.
{"formula": "CaCu2S2", "space_group": "P-3m1", "property": "self-trapping of a carrier as a small polaron", "of": {"carrier": "hole"}, "method": {"name": "r²SCAN supercell at one k-point, searched from several distortions in PBEsol, with the carrier's self-interaction avoided by taking its energy from an orbital of the distorted, neutral cell and its forces from a run with a twentieth of it", "program": "VASP 6.6.1, with our DFT code for the permittivities", "known_error": "In 34 cases in oxides and halides, of which only three were free holes, it agreed with measurement on whether a carrier traps itself."}, "notes": ["A starting distortion around a single atom was calculated for Cu and S, and for no other element.", "The remaining notes are on the crystal's structure and ground state.", "r²SCAN puts Cu's and Ag's filled d levels too high, so such a compound's gap is typically 0.6 to 1.1 eV too narrow, and can close."], "caution": "The crystal's structure or ground state is in some doubt; see the notes after the results.", "structure": {"cell": {"a": 3.894, "c": 6.506}, "sites": [["Ca", "1a", 0, 0, 0], ["Cu", "2d", "1/3", "2/3", 0.3744], ["S", "2d", "1/3", "2/3", 0.7412]], "relaxed_in": "r²SCAN", "starting_structure": "a measured one from the Crystallography Open Database"}, "values": {"trapping_energy_eV": 0.0}, "ground_state": {"method": "r²SCAN", "program": "our DFT code", "energy_above_hull_meV_per_atom": 17, "magnetic_order": "none"}, "notes_on_the_results": {"notes": ["The supercell has 60 atoms, and its images lie 10.1 Å apart. In that cell, at one mean-value k-point, away from Γ, VASP relaxed five starting distortions with PBEsol, in which none bound the hole, and then the likeliest of them with r²SCAN. In r²SCAN, at that k-point, the undistorted cell's highest filled orbital is 67% on Cu and 31% on S, counting only what lies within spheres about the atoms.", "No self-trapped hole was found. From the likeliest starting structure it spread too far to count as localised in both functionals, even when the forces that it exerts on the atoms were artificially increased. So the trapping energy is given as 0. A large polaron, wider than the cell, isn't ruled out.", "The remaining notes are on the crystal's structure and ground state.", "Only estimates put some other structures of this formula higher, so one may still be lower. They rest partly on a stored DFT result in our DFT code's r²SCAN+rVV10, shifted by a fit to the scale of our DFT code's r²SCAN, and partly on a structure that a learned potential relaxed, and DFT didn't."]}, "run_times": {"this_property": ["Our DFT code, r²SCAN single point (5 atoms, 144 k-points): 5 s on 4 vCPUs (AMD EPYC).", "Our DFT code, r²SCAN DFPT Γ-point phonons, permittivity and Born charges with their ground state (5 atoms, 196 k-points, further k-points of its own for the field's response): 46 s on 4 vCPUs (AMD EPYC)."]}}